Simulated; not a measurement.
{"formula": "Co5SiB2", "space_group": "I4/mcm", "property": "magnetocrystalline anisotropy and orbital moments", "method": {"name": "r²SCAN with spin–orbit coupling, in the projected form, by second variation, summed by tetrahedra, without the spins' canting", "program": "dft", "known_error": "On 20 ferromagnetic metals in our tests, given their measured structures and orders, it had the measured easy direction for 16 and the anisotropy constant within a factor of two for 10, but another order can reverse its sign. r²SCAN has no unique form for spins that can tilt. On 60 random magnets with small cells, in the DFT code but with smearing, older PAW data and coarser k-meshes, the spin–orbit part in its multicollinear form, which we trust less, differed from the projected form's by a median of 21%, and had the other sign for 6."}, "notes": ["The anisotropy is for 0 K, and includes the dipolar energy. We haven't tested the orbital moments against measurements.", "An element's sites are numbered as they come in the structure.", "The remaining notes are on the crystal's structure and ground state.", "r²SCAN puts the magnetic metals Cr, Fe and Co too low in energy beside many of their compounds, so one that has been made can seem unstable, most of all where that element is among its competing phases.", "r²SCAN can give a metal moments that are too large, or that the real one lacks, and can choose the wrong order."], "caution": "The crystal's structure or ground state is in some doubt; see the notes after the results.", "structure": {"cell": {"a": 5.504, "c": 9.757}, "sites": [["Co", "4c", 0, 0, 0], ["Co", "16l", 0.1624, 0.6624, 0.137], ["Si", "4a", 0, 0, 0.25], ["B", "8h", 0.3727, 0.8727, 0]], "relaxed_in": "r²SCAN", "starting_structure": "a calculated one, made by putting other elements into a structure from the Materials Project or the Crystallography Open Database and relaxing it with the learned potential PET-OMat"}, "values": {"anisotropy_constant_MJ_per_m3": -0.41, "anisotropy_energy_meV_per_magnetic_atom": -0.038, "easy_plane_at_right_angles_to": "c", "direction_is_clear_of_the_k_point_error": true, "field_that_turns_it_out_of_the_plane_T": 1.2, "spin_magnetisation_T": 0.86, "orbital_moments_μB": {"spins along c": {"Co1": 0.024, "Co2": 0.025}, "spins along a": {"Co1": 0.04, "Co2": 0.024}}}, "ground_state": {"method": "r²SCAN", "program": "dft", "energy_above_hull_meV_per_atom": 17, "magnetic_order": "ferromagnetic", "kind_of_order_is_decided_in_this_method": false}, "notes_on_the_results": {"notes": ["Spin–orbit coupling is added to the collinear state by second variation. In r²SCAN the spin moments within atomic spheres are Co1 1.25, Co2 1.12, Si −0.04 μB.", "The spins lie in the plane at right angles to c. Along c they cost 0.0378 meV per magnetic atom more, so K = −0.41 MJ/m³, to within about 0.01 from the k-points and how they are summed.", "In meV per magnetic atom, the energy along a less that along c is made of −0.0391 from spin–orbit coupling in second variation with smearing, +0.0013 from removing the smearing and +0.0000 from the dipolar fields between the atoms (without a sample's shape). Half the change in each element's spin–orbit energy is Co −0.0406, Si +0.0003, B −0.0002. That splits what two elements cause together equally between them, and would add up to the first part if second order were exact.", "Orbital moments are means over a site's atoms, projected on orthogonalised (Löwdin) atomic orbitals, in second variation, and positive where parallel to the atom's spin.", "As a magnet it has no easy axis, and so no magnetic hardness.", "The dipolar part is summed over the spin density of the run without spin–orbit coupling. It leaves out each atom's field on itself, taking an atom to be all the points that lie nearest to it.", "In its projected form, r²SCAN sees the spin density only along the direction that is being tested, so a tilt of the spins away from that direction has no exchange field. Symmetry lets the spins cant when they lie along some of these directions. The projected form leaves out the energy of that canting, which can exceed the whole anisotropy, and reverse its sign.", "The finest k-mesh has 1,960 points. The directions' energies are summed on it by tetrahedra, which have no smearing but converge more slowly with the k-mesh. The density, the spin and orbital moments and the elements' shares have a Gaussian smearing of 0.1 eV. The PAW data and the cutoff, of 561 eV, are the defaults of the DFT code.", "The remaining notes are on the crystal's structure and ground state.", "The magnetic order is undecided, since the lowest states are too close to rank with confidence."]}, "run_times": {"this_property": ["r²SCAN single point (16 atoms, 245 k-points, spin-polarised): 60 s on 4 vCPUs (Intel Xeon).", "NumPy and SciPy, dipolar sum over the spin density: 17 s on 4 vCPUs (Intel Xeon).", "r²SCAN single point with force-theorem magnetic anisotropy, continued from the converged state (16 atoms, 245 k-points, 1,960-point k-mesh for the non-self-consistent bands, spin-polarised): 8.1 min on 4 vCPUs (Intel Xeon).", "Together these used 37 vCPU-minutes."]}}